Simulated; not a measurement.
{"material": "amorphous Hf₇₅Fe₂₅", "nominal_atomic_percent": {"Fe": 25.0, "Hf": 75.0}, "how_its_cells_were_made": "The learned potential PET-OMat-S 1.0 cooled 6 melts of about 100 atoms (starting temperature 2100 to 2700 K) at 17 to 21 K/ps, with its pressure corrected to DFT's, to 45% of their starting temperature, and then to 300 K in a few ps. VASP, in r²SCAN at one k-point, with collinear spin from a ferromagnetic start, then relaxed each glass's atoms and volume at 0 K. So fast a quench leaves more disorder than a real glass has, and the composition may really crystallise or unmix.", "cell": "Number 5 of 6. One cell's values scatter about the glass's.", "atoms_in_the_cell": {"Fe": 25, "Hf": 75}, "structure": {"method": "A learned potential's quench, relaxed in r²SCAN by VASP.", "cubic_cell_side_angstrom": 12.46, "positions_angstrom": {"Fe": [[0.81, 11.62, 11.1], [1.61, 5.23, 5.81], [4.18, 9.73, 5.17], [1.01, 7.37, 10.77], [9.53, 5.24, 10.38], [9.8, 0.48, 8.27], [11.99, 8.59, 12.35], [11.82, 5.67, 12.09], [9.75, 10.81, 9.44], [9.04, 10.98, 5.17], [8.07, 5.8, 1.81], [4.72, 3.93, 3.12], [4.66, 10.24, 0.33], [3.9, 8.15, 1.32], [0.86, 0.33, 5.66], [10.12, 8.6, 8.02], [6.81, 2.63, 11.52], [3.56, 2.02, 11.23], [6.05, 6.19, 6.55], [7.48, 10.8, 3.45], [2.6, 6.29, 9.41], [10.01, 4.39, 8.36], [8.13, 0.67, 4.4], [4.91, 2.25, 6.86], [5.71, 11.89, 8.55]], "Hf": [[3.06, 12.02, 1.24], [3.81, 4.32, 8.36], [3.77, 5.58, 1.37], [1.94, 9.46, 2.68], [9.7, 11.71, 2.61], [11.97, 9.72, 10.0], [5.46, 0.44, 12.1], [4.98, 9.63, 7.52], [1.92, 2.19, 9.34], [3.23, 12.0, 10.28], [2.51, 9.15, 9.13], [11.92, 3.58, 4.62], [7.58, 0.89, 7.15], [1.95, 9.84, 6.19], [12.26, 10.89, 4.29], [5.43, 1.82, 9.39], [3.14, 7.07, 6.96], [11.06, 0.39, 10.47], [0.42, 7.16, 4.5], [0.05, 11.21, 1.14], [5.5, 6.94, 8.93], [5.39, 9.82, 10.5], [11.12, 8.86, 2.35], [10.02, 8.39, 5.47], [8.77, 2.55, 9.79], [1.23, 1.46, 12.18], [2.04, 4.42, 3.51], [3.54, 0.02, 7.21], [1.8, 4.66, 11.45], [6.11, 0.51, 2.55], [11.06, 1.36, 0.97], [9.35, 2.81, 3.05], [0.83, 4.94, 8.27], [6.83, 4.13, 7.8], [0.95, 6.88, 1.3], [7.74, 12.0, 10.17], [6.59, 3.72, 1.39], [3.71, 7.19, 11.37], [11.11, 6.84, 9.71], [4.73, 4.25, 11.23], [4.01, 1.81, 4.37], [12.44, 3.9, 1.39], [6.37, 7.51, 0.37], [8.22, 8.54, 10.3], [5.17, 9.76, 2.87], [8.2, 8.28, 2.81], [8.32, 1.05, 0.45], [3.43, 7.36, 4.02], [9.56, 7.1, 0.1], [11.62, 3.54, 10.7], [9.93, 10.44, 12.19], [0.86, 1.28, 3.1], [10.67, 0.81, 5.27], [1.94, 2.65, 6.35], [4.36, 4.66, 5.5], [9.29, 3.21, 6.17], [7.18, 10.53, 0.71], [9.46, 4.03, 0.26], [8.0, 10.12, 7.64], [7.32, 5.4, 10.92], [0.2, 7.97, 7.49], [6.53, 8.39, 5.36], [10.98, 10.8, 7.08], [2.93, 11.72, 4.25], [3.62, 2.51, 1.32], [6.02, 6.29, 3.24], [10.99, 5.81, 6.51], [2.11, 9.6, 12.08], [0.77, 12.07, 8.36], [8.4, 6.75, 7.85], [8.23, 5.73, 4.98], [6.72, 2.93, 4.74], [10.54, 5.84, 2.82], [11.61, 2.3, 7.78], [5.91, 11.65, 5.37]]}}, "density": {"method": "The volume that VASP's r²SCAN gave after the learned potential's quench.", "known_error": "Against 31 measured amorphous metals it was 3% high on average, and its root-mean-square error in a change was 9%.", "g_per_cm3": 12.7}}